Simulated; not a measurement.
{"formula": "Ti2Ni9Zn", "space_group": "P4/mmm", "property": "relaxed structure and formation energy", "method": {"name": "r²SCAN", "program": "dft", "known_error": "On magnetic metals in our tests, it missed measured formation enthalpies by 0.08 eV per atom and volumes by 2% on average. Its competing phases and elements may have used any of our builds. Put on one zero, their energies agreed within 0.13 meV per atom in nine of ten, but about one magnetic run in fifty ended in another state."}, "notes": ["A learned potential took the relaxation's first steps, and DFT finished it. No distortion of lower symmetry was looked for, except any that an order of spins or orbitals brings, so the crystal may be unstable against one.", "The hull is built from a list of measured and predicted phases of these elements, in the same method. Most of those were relaxed by a learned potential and then loosely by DFT, which in a few left the potential's cell as it was.", "In our tests the cohesive energies of 22 transition metals missed by 0.4 eV per atom on average, and a compound carries its elements' errors in proportion.", "The states at the Fermi level are averaged over about 0.1 eV.", "A label such as Ni1 counts that element's sites, in the structure's order.", "The formation energy is relative to ω-Ti (lower in r²SCAN than its usual form), ferromagnetic fcc Ni and hcp Zn.", "Our list of phases has no other structure of this formula, so none was compared.", "r²SCAN can give a metal moments that are too large, or that the real one lacks, and can choose the wrong order."], "caution": "Some of these results are doubtful; see the notes after them.", "structure": {"cell": {"a": 3.564, "c": 10.631}, "sites": [["Ti", "2g", 0, 0, 0.329], ["Ni", "1c", 0.5, 0.5, 0], ["Ni", "2e", 0, 0.5, 0.5], ["Ni", "2h", 0.5, 0.5, 0.3326], ["Ni", "4i", 0, 0.5, 0.1644], ["Zn", "1a", 0, 0, 0]], "relaxed_in": "r²SCAN", "before_relaxation": {"source": "a calculated one from the Alexandria database", "space_group": "P4/mmm", "cell": {"a": 3.604, "c": 10.762}, "sites": [["Ti", "2g", 0, 0, 0.3294], ["Ni", "1c", 0.5, 0.5, 0], ["Ni", "2e", 0, 0.5, 0.5], ["Ni", "2h", 0.5, 0.5, 0.3336], ["Ni", "4i", 0, 0.5, 0.1663], ["Zn", "1a", 0, 0, 0]]}}, "values": {"formation_energy_eV_per_atom": -0.353, "energy_above_hull_meV_per_atom": 0, "cohesive_energy_eV_per_atom": 4.75, "band_gap_eV": 0.0, "states_at_fermi_level_per_eV_per_atom": 0.5, "unenhanced_sommerfeld_coefficient_mJ_per_K2_per_mol_of_atoms": 1.17, "density_g_per_cm3": 8.48, "volume_Å3_per_atom": 11.25, "magnetic_order": "ferromagnetic", "kind_of_order_is_decided_in_this_method": false, "net_moment_μB_per_formula_unit": 1.34, "dimensions_of_bonding": 3, "is_polar": false, "nearest_neighbours_Å": {"Ni–Ni": 2.5, "Ni–Zn": 2.5, "Ti–Ni": 2.5}, "neighbours": {"Ti": "12 Ni (4 at 2.50, 4 at 2.52 and 4 at 2.55 Å) [cuboctahedron]", "Ni1": "8 Ni at 2.50 Å and 4 Zn at 2.52 Å [cuboctahedron]", "Ni2": "8 Ni at 2.52 Å and 4 Ti at 2.55 Å [cuboctahedron]", "Ni3": "8 Ni at 2.52 Å and 4 Ti at 2.52 Å [cuboctahedron]", "Ni4": "8 Ni (2 at 2.50 and 6 at 2.52 Å), 2 Zn at 2.50 Å and 2 Ti at 2.50 Å [cuboctahedron]", "Zn": "12 Ni (8 at 2.50 and 4 at 2.52 Å) [cuboctahedron]"}, "shortest_distances_of_other_pairs_Å": {"Ti–Zn": 3.5, "Ti–Ti": 3.56, "Zn–Zn": 3.56}, "lowest_mixture_of_other_formulas": [{"formula": "Ti3Ni12Zn", "space_group": "P4/mmm", "share_of_atoms": 0.889, "formation_energy_eV_per_atom": -0.381, "structure_is_from": "Alexandria"}, {"formula": "NiZn", "space_group": "P4/mmm", "share_of_atoms": 0.056, "formation_energy_eV_per_atom": -0.254, "structure_is_from": "the Materials Project"}, {"formula": "Ni", "share_of_atoms": 0.056}], "energy_above_that_mixture_meV_per_atom": 0}, "notes_on_the_results": {"notes": ["The relaxed crystal is itself among the listed phases, one from Alexandria.", "The magnetic order is undecided, since the lowest states are too close to rank with confidence."]}, "run_times": {"relaxation_and_ground_state": ["The learned potential PET-OMat, first guess at the structure, which DFT may not use (12 atoms): 9 s on 4 vCPUs (AMD EPYC).", "r²SCAN single point, 8 runs (12 atoms): from 13 s (324 k-points, light settings) to 36 s (324 k-points, spin-polarised, light settings) on 4 vCPUs (AMD EPYC), summing to 3.3 min.", "r²SCAN single point, 9 runs (spin-polarised): from 9 s (12 atoms, 324 k-points, light settings) to 58 s (24 atoms, 200 k-points, light settings) on 16 vCPUs (AMD EPYC), summing to 3.4 min.", "r²SCAN relaxation (12 atoms, 288 k-points, spin-polarised, 5 steps): 15 s on 16 vCPUs (AMD EPYC).", "r²SCAN single point, 5 runs (24 atoms, spin-polarised, light settings): from 87 s to 4.3 min (both of those: 192 k-points) on 16 vCPUs (AMD EPYC), summing to 13 min.", "r²SCAN single point with band energies (12 atoms, 784 k-points, bands at 164 k-points, spin-polarised): 23 s on 16 vCPUs (AMD EPYC).", "Together these used 4.7 vCPU-hours."]}}